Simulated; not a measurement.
{"formula": "CuMgInTe3", "space_group": "Cm", "property": "large polarons", "method": {"name": "r²SCAN+rVV10, by Fröhlich's model and Feynman's solution of it, from the band masses, the Born charges and the vibrations at Γ, with the response to a field in r²SCAN", "program": "dft", "known_error": "In our tests on six simple semiconductors and halides, the electrons' coupling lay within 20% of the value that follows from measurements in five (listed by Devreese, arXiv:cond-mat/0004497) and was half of it in CuCl (whose measured phonon we took from memory), and holes, edges of d or f bands and compounds of Pb, Bi or Po weren't tested."}, "notes": ["Spin–orbit coupling is left out. Where an edge is made of the levels of In or Te, other than s levels, it can change that carrier's mass severalfold, and the other values change with the mass.", "Masses are in electron masses, at the polar phonons' energy from each band edge, and α is the Fröhlich coupling. The model leaves out short-range forces, which can trap a carrier whatever its α.", "Here k is in the reciprocal vectors of the cell that is given.", "The remaining notes are on the crystal's structure and ground state.", "r²SCAN+rVV10 puts Cu's and Ag's filled d levels too high, so such a compound's gap is typically 0.6 to 1.1 eV too narrow, and can close.", "With spin–orbit coupling a gap in r²SCAN+rVV10 is usually too narrow, so it needn't be nearer the real one than the gap without."], "caution": "Some of these results are doubtful; see the notes after them.", "structure": {"cell": {"a": 14.748, "b": 4.443, "c": 6.277, "beta": 115.18}, "sites": [["Cu", "2a", 0, 0, 0], ["Mg", "2a", 0.3384, 0, 0.3245], ["In", "2a", 0.6631, 0, 0.6373], ["Te", "2a", 0.1572, 0, 0.9131], ["Te", "2a", 0.4985, 0, 0.2042], ["Te", "2a", 0.8448, 0, 0.5957]], "relaxed_in": "r²SCAN+rVV10", "starting_structure": "a calculated one, made by putting other elements into a structure from the Materials Project or the Crystallography Open Database and relaxing it with the learned potential PET-OMat"}, "values": {"electron_frohlich_coupling": 0.212, "electron_polaron_binding_meV": 5.0, "electron_polaron_mass_m_e": 0.13, "hole_frohlich_coupling": 0.458, "hole_polaron_binding_meV": 11, "hole_polaron_mass_m_e": 0.48, "mean_longitudinal_polar_phonon_meV": 24}, "ground_state": {"method": "r²SCAN+rVV10", "program": "dft", "energy_above_hull_meV_per_atom": 27, "magnetic_order": "none"}, "notes_on_the_results": {"notes": ["ε∞ is 8.46 and ε₀ is 10.7, and 1/ε∞ − 1/ε₀, as a mean over directions, is 0.0250. The longitudinal polar modes that screen most lie between 17 and 34 meV.", "Electrons, at Γ: the conductivity mass is 0.12, and α uses ⟨√m⟩² = 0.12. Summed over the polar modes, α is 0.21, and with a mean phonon of 24 meV the length √(ħ/2mω) is 36.9 Å. The polaron is bound by 5.0 meV, and its mass is 0.13. Another valley at a point near k = (0.66, 0, 0.34), 0.13 eV further from the gap, is left out.", "Holes, at Γ: the conductivity mass is 0.42, and α uses ⟨√m⟩² = 0.61. Summed over the polar modes, α is 0.46, and with a mean phonon of 24 meV the length √(ħ/2mω) is 16.0 Å. The polaron is bound by 11.2 meV, and its mass is 0.48. With the band's anisotropy, the coupling adds to the polaron's mass, to first order, as α = 0.77 would in a round band. By direction and band, the masses run from about 0.11 to 9.6 or more, so one mass stands for them only roughly. At 0.42 Å⁻¹ from this edge the band is still within 0.05 eV of it, so these carriers' values are rough.", "Each band within 0.12 eV of an edge is calculated out to 0.4 Å⁻¹ from it, and interpolated smoothly between the calculated directions. The conductivity mass is from the carriers' mean squared speed in those bands, by Boltzmann's weights. Their kT is set to two fifths of the phonons' energy, so that a parabolic band's current would be carried at that energy.", "For the coupling and the range of masses, a band is taken as a parabola in each direction, which understates α and the polaron's mass where it flattens further out. Where it doesn't reach the phonons' energy, the parabola is fitted where it comes nearest to that, and is rough. In the coupling, a split-off band counts by its Boltzmann factor at 300 K, or is left out if it's over 0.04 eV away and flat in some direction. A polaron's mass is the conductivity mass times the factor that Feynman's whole solution gives for the ellipsoid that best fits its band.", "With so narrow a calculated gap, ε∞ and a light band's mass can be far off, and the polarons' values with them."]}, "run_times": {"this_property": ["r²SCAN+rVV10 finite-difference Γ-point phonons with their ground state (6 atoms, 135 k-points): 85 s on 16 vCPUs (AMD EPYC).", "r²SCAN DFPT permittivity and Born charges with their ground state (6 atoms, 135 k-points, further k-points of its own for the field's response): 55 s on 16 vCPUs (AMD EPYC).", "r²SCAN+rVV10 single point with band energies (6 atoms, 135 k-points, bands at 105 k-points): 10 s on 16 vCPUs (AMD EPYC).", "r²SCAN+rVV10 single point with band energies, 11 runs (6 atoms, 135 k-points): from 13 s to 98 s (both of those: bands at 11 k-points) on 4 vCPUs, summing to 5.9 min.", "Together these used 64 vCPU-minutes."]}}